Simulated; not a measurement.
{"material": "amorphous B₀.₉Al₀.₁O₁.₅ on Si", "family": "amorphous insulators on silicon, germanium and other cubic channels", "design": {"channel": "Si", "host": "B", "guest": "Al", "share": 0.1, "nitrogen": 0}, "what": "one periodic stack of amorphous B₀.₉Al₀.₁O₁.₅ and Si(001), with two interfaces", "formula": "Al6B52O103Si88", "method": "A stack is periodic, with two abrupt interfaces on Si(001), and has no native oxide, interlayer, hydrogen or fixed charge. The insulator has just enough extra anions to take the electrons of the faces' cut bonds. The insulator was melted and quenched between the faces by the learned potential PET-MAD, with every mass set to 25 u, under restraints that keep the channel whole, its back bonds free of anions, the anions apart and the film unpolarised. Then r²SCAN relaxed it for up to about eight steps at one k-point, with the channel's inner planes held, and lined up the two sides by the potentials at their atoms. The insulator's edges are medians over 6 cells of the glass alone, which PET-MAD quenched and r²SCAN relaxed. They are from PBE0 with 1/ε∞ of exact exchange, in one snapshot of PET-MAD's zero-point and 300 K vibrations. The channel's edges are HSE06's at r²SCAN's lattice, with the valence edge raised as spin–orbit coupling raises r²SCAN's. The code is our DFT code, but for the channel's lattice and spin–orbit shift and the glass's ε∞, which are VASP's.", "check_against_measurements": {"summary": "This method failed its check, against internal photoemission from one group on 12 channels and photoemission from seven groups on silicon. Between channels, a change in the insulator's conduction edge over the channel's valence edge was 0.68 eV off (root mean square), where 0.5 was allowed and predicting no change gives 0.70. A change of insulator was 0.69 eV off for electrons, against 0.64, and 0.87 for holes, against 0.92. Without silica, both were about twice as far off as predicting no change. Against internal photoemission, the conduction edges of insulators other than silica lay 0.5 eV too low on silicon, on average, and 0.5 eV too high on germanium. Barriers for holes were 0.7 eV too high on average, and Al₂O₃'s and HfO₂'s on silicon 0.9 to 2.3 eV too high. Nine of the alloy channels weren't compared, SiGe among them. The channel's gap, which the barrier for electrons subtracts, is unchecked, as are the density, the permittivity and the bonds.", "properties": {}}, "caveats": ["The potential feels no long-range field, and it sets where the ions near the interface end up, and so the interface's dipole. Melting eight pairs again in r²SCAN moved their mean barriers by up to 0.7 eV, and the standard errors leave that out.", "A stack has a gap if r²SCAN gives it over 0.3 eV at its one k-point. The others are averaged in, and the mean is unsound if they are the majority.", "By our own rule, a cell is partly crystallised if its cations' strongest Bragg peak is over half a perfect crystal's. Glassy ones have 0.15 to 0.4 of it, and some lie between.", "The hybrid's gaps of these glasses can miss those of real films by about 2 eV either way. Silica's is 9.9 eV against a measured 8.9 (Afanas'ev and Stesmans, 2000)."], "this_stack": {"electron_barrier_ev": 2.989, "hole_barrier_ev": 5.926, "r2scan_gap_at_one_k_point_ev": 1.226}, "mean_of_all_stacks": {"electron_barrier_ev": 2.492, "hole_barrier_ev": 6.423, "percent_with_a_gap": 90.0}, "partly_crystallised": false, "strongest_bragg_peak_of_the_cations": 0.151, "mean_atom_of_the_channel_faces": {"bonds_to_insulator_anions": 2.0, "bonds_to_insulator_cations": 0.0, "bonds_along_the_face": 0.0, "share_with_under_four_bonds": 0.0}, "largest_force_left_ev_angstrom": 0.174, "quench_ps": 13.8, "structure_from_learned_potential": {"lattice_angstrom": [[10.88, 0.0, 0.0], [0.0, 10.88, 0.0], [0.0, 0.0, 36.192]], "sites_fractional": [["Si", 0.9509, 0.9531, 0.376], ["Si", 0.2577, 0.2421, 0.3831], ["Si", 0.0166, 0.5226, 0.3712], ["Si", 0.2266, 0.7192, 0.3737], ["Si", 0.5155, 0.0182, 0.3742], ["Si", 0.7268, 0.2206, 0.38], ["Si", 0.5444, 0.5414, 0.3778], ["Si", 0.7483, 0.7479, 0.3674], ["Si", 0.1295, 0.3664, 0.3421], ["Si", 0.3733, 0.1285, 0.3391], ["Si", 0.1176, 0.8701, 0.3399], ["Si", 0.3814, 0.6207, 0.3392], ["Si", 0.6325, 0.3781, 0.3423], ["Si", 0.8679, 0.1165, 0.3404], ["Si", 0.6188, 0.878, 0.3353], ["Si", 0.8789, 0.6248, 0.3326], ["Si", 0.9989, 0.246, 0.3034], ["Si", 0.2469, 0.9993, 0.3025], ["Si", 0.0028, 0.7531, 0.2983], ["Si", 0.2517, 0.494, 0.3023], ["Si", 0.5017, 0.2554, 0.3025], ["Si", 0.748, 0.0008, 0.2995], ["Si", 0.4953, 0.749, 0.2999], ["Si", 0.7494, 0.495, 0.3001], ["Si", 0.125, 0.125, 0.263], ["Si", 0.375, 0.375, 0.263], ["Si", 0.125, 0.625, 0.263], ["Si", 0.375, 0.875, 0.263], ["Si", 0.625, 0.125, 0.263], ["Si", 0.875, 0.375, 0.263], ["Si", 0.625, 0.625, 0.263], ["Si", 0.875, 0.875, 0.263], ["Si", 0.0, 0.0, 0.2255], ["Si", 0.25, 0.25, 0.2255], ["Si", 0.0, 0.5, 0.2255], ["Si", 0.25, 0.75, 0.2255], ["Si", 0.5, 0.0, 0.2255], ["Si", 0.75, 0.25, 0.2255], ["Si", 0.5, 0.5, 0.2255], ["Si", 0.75, 0.75, 0.2255], ["Si", 0.125, 0.375, 0.1879], ["Si", 0.375, 0.125, 0.1879], ["Si", 0.125, 0.875, 0.1879], ["Si", 0.375, 0.625, 0.1879], ["Si", 0.625, 0.375, 0.1879], ["Si", 0.875, 0.125, 0.1879], ["Si", 0.625, 0.875, 0.1879], ["Si", 0.875, 0.625, 0.1879], ["Si", 0.0, 0.25, 0.1503], ["Si", 0.25, 0.0, 0.1503], ["Si", 0.0, 0.75, 0.1503], ["Si", 0.25, 0.5, 0.1503], ["Si", 0.5, 0.25, 0.1503], ["Si", 0.75, 0.0, 0.1503], ["Si", 0.5, 0.75, 0.1503], ["Si", 0.75, 0.5, 0.1503], ["Si", 0.125, 0.125, 0.1127], ["Si", 0.375, 0.375, 0.1127], ["Si", 0.125, 0.625, 0.1127], ["Si", 0.375, 0.875, 0.1127], ["Si", 0.625, 0.125, 0.1127], ["Si", 0.875, 0.375, 0.1127], ["Si", 0.625, 0.625, 0.1127], ["Si", 0.875, 0.875, 0.1127], ["Si", 0.0086, 0.9972, 0.0732], ["Si", 0.2512, 0.2462, 0.0746], ["Si", 0.9996, 0.4992, 0.0732], ["Si", 0.2469, 0.7505, 0.075], ["Si", 0.5055, 0.9994, 0.077], ["Si", 0.7513, 0.2506, 0.0731], ["Si", 0.5048, 0.493, 0.0767], ["Si", 0.7556, 0.7468, 0.0768], ["Si", 0.1295, 0.3739, 0.0362], ["Si", 0.3834, 0.1185, 0.0389], ["Si", 0.1366, 0.8737, 0.0323], ["Si", 0.3762, 0.6183, 0.0427], ["Si", 0.6235, 0.3766, 0.0348], ["Si", 0.8834, 0.1255, 0.0367], ["Si", 0.6365, 0.8781, 0.0415], ["Si", 0.8705, 0.6262, 0.0358], ["Si", 0.0016, 0.2548, 0.998], ["Si", 0.3141, 0.9587, 0.9988], ["Si", 0.9782, 0.7705, 0.9989], ["Si", 0.2792, 0.4822, 0.0017], ["Si", 0.4768, 0.2649, 0.9991], ["Si", 0.7757, 0.98, 0.0016], ["Si", 0.5075, 0.7451, 0.0106], ["Si", 0.7064, 0.5421, 0.999], ["B", 0.9078, 0.5858, 0.5687], ["O", 0.987, 0.4518, 0.8724], ["O", 0.9278, 0.4775, 0.4039], ["B", 0.3698, 0.3592, 0.6503], ["B", 0.7082, 0.5604, 0.5362], ["B", 0.2978, 0.2191, 0.889], ["O", 0.1677, 0.6637, 0.5675], ["B", 0.89, 0.1996, 0.8494], ["O", 0.2293, 0.4249, 0.5629], ["O", 0.8862, 0.6972, 0.5856], ["O", 0.8266, 0.0193, 0.5273], ["B", 0.1823, 0.6718, 0.6412], ["O", 0.3206, 0.4601, 0.9087], ["Al", 0.3873, 0.4423, 0.5714], ["O", 0.4902, 0.4881, 0.4166], ["O", 0.7711, 0.4987, 0.4478], ["O", 0.3814, 0.1196, 0.8896], ["O", 0.4585, 0.3723, 0.5337], ["B", 0.0182, 0.6265, 0.7578], ["B", 0.9685, 0.9952, 0.755], ["O", 0.9556, 0.3972, 0.464], ["O", 0.7084, 0.3227, 0.4822], ["O", 0.9163, 0.1858, 0.6877], ["Al", 0.9874, 0.9747, 0.8379], ["B", 0.9448, 0.5687, 0.8736], ["O", 0.3425, 0.3372, 0.6835], ["O", 0.8735, 0.3587, 0.9213], ["Al", 0.2968, 0.3586, 0.7304], ["O", 0.122, 0.706, 0.9012], ["O", 0.4553, 0.9564, 0.4103], ["B", 0.5632, 0.8104, 0.8523], ["B", 0.0266, 0.4019, 0.7426], ["O", 0.3173, 0.0335, 0.9606], ["B", 0.1831, 0.671, 0.7095], ["O", 0.9238, 0.6296, 0.9062], ["O", 0.1415, 0.3861, 0.7313], ["O", 0.8482, 0.8996, 0.6014], ["O", 0.318, 0.3086, 0.8635], ["B", 0.4259, 0.3907, 0.4317], ["O", 0.3307, 0.6782, 0.9162], ["O", 0.6384, 0.6153, 0.5622], ["O", 0.7696, 0.2567, 0.4217], ["B", 0.3234, 0.7553, 0.4465], ["B", 0.3607, 0.1655, 0.7845], ["O", 0.7572, 0.1155, 0.4718], ["O", 0.5012, 0.0233, 0.4704], ["O", 0.0717, 0.573, 0.4785], ["O", 0.4104, 0.8421, 0.9908], ["B", 0.6502, 0.6114, 0.8262], ["B", 0.2432, 0.749, 0.5836], ["B", 0.663, 0.2257, 0.8415], ["O", 0.2074, 0.2249, 0.9147], ["O", 0.6478, 0.6503, 0.3871], ["O", 0.621, 0.0625, 0.5227], ["B", 0.6832, 0.9945, 0.9291], ["B", 0.1304, 0.1442, 0.9331], ["O", 0.9367, 0.3156, 0.739], ["O", 0.0055, 0.015, 0.4135], ["B", 0.8695, 0.9855, 0.6261], ["O", 0.1391, 0.6985, 0.6762], ["O", 0.9184, 0.1096, 0.826], ["O", 0.3452, 0.3261, 0.4095], ["O", 0.0106, 0.9802, 0.4947], ["O", 0.9489, 0.8505, 0.5439], ["O", 0.9539, 0.085, 0.6276], ["B", 0.9524, 0.8328, 0.7689], ["B", 0.9441, 0.3511, 0.8909], ["O", 0.0688, 0.1866, 0.9637], ["B", 0.0359, 0.4552, 0.4871], ["O", 0.5071, 0.2062, 0.9595], ["O", 0.3762, 0.374, 0.9916], ["O", 0.3866, 0.103, 0.8123], ["O", 0.985, 0.5101, 0.7599], ["B", 0.3284, 0.4329, 0.8714], ["O", 0.2915, 0.7722, 0.4104], ["O", 0.875, 0.876, 0.8534], ["B", 0.8437, 0.4045, 0.9546], ["O", 0.3607, 0.6723, 0.777], ["O", 0.4101, 0.8285, 0.462], ["B", 0.4537, 0.9371, 0.4476], ["B", 0.744, 0.2314, 0.4586], ["O", 0.9006, 0.3599, 0.9856], ["B", 0.1171, 0.5696, 0.5886], ["O", 0.1077, 0.029, 0.9206], ["B", 0.1223, 0.0473, 0.4247], ["O", 0.6737, 0.8198, 0.8689], ["O", 0.4251, 0.9698, 0.5301], ["O", 0.617, 0.1206, 0.3866], ["O", 0.1287, 0.9648, 0.858], ["Al", 0.4294, 0.5969, 0.8132], ["O", 0.4259, 0.5963, 0.5757], ["O", 0.0216, 0.7163, 0.9593], ["O", 0.4539, 0.3612, 0.467], ["O", 0.1028, 0.6907, 0.7398], ["O", 0.7539, 0.4905, 0.9589], ["O", 0.9104, 0.8941, 0.7385], ["O", 0.9904, 0.1088, 0.746], ["O", 0.0123, 0.9277, 0.7881], ["B", 0.3007, 0.5624, 0.9289], ["B", 0.7349, 0.0696, 0.5068], ["O", 0.3303, 0.221, 0.7553], ["O", 0.5867, 0.3179, 0.8277], ["O", 0.9721, 0.239, 0.8759], ["O", 0.402, 0.3758, 0.6175], ["B", 0.8936, 0.8166, 0.5763], ["O", 0.4754, 0.8938, 0.8478], ["O", 0.0719, 0.396, 0.5179], ["O", 0.2661, 0.6666, 0.4674], ["B", 0.091, 0.9113, 0.4748], ["O", 0.7811, 0.2621, 0.8476], ["B", 0.163, 0.9589, 0.8935], ["O", 0.1212, 0.6191, 0.3865], ["B", 0.4123, 0.8607, 0.5485], ["O", 0.153, 0.561, 0.6258], ["B", 0.8962, 0.0981, 0.6617], ["O", 0.7453, 0.675, 0.8073], ["O", 0.6186, 0.1139, 0.848], ["O", 0.6018, 0.6484, 0.9884], ["O", 0.5455, 0.6912, 0.837], ["O", 0.5736, 0.5208, 0.8009], ["O", 0.2424, 0.7604, 0.6219], ["O", 0.3767, 0.4715, 0.7531], ["O", 0.847, 0.8468, 0.388], ["O", 0.172, 0.9778, 0.4523], ["O", 0.2709, 0.3608, 0.5001], ["O", 0.6874, 0.511, 0.8503], ["Al", 0.4446, 0.0827, 0.9355], ["B", 0.5211, 0.663, 0.5628], ["B", 0.3975, 0.3638, 0.5014], ["B", 0.2376, 0.7565, 0.9076], ["O", 0.5108, 0.7828, 0.551], ["B", 0.5152, 0.0168, 0.5083], ["O", 0.9404, 0.7116, 0.7801], ["O", 0.3001, 0.8363, 0.5632], ["O", 0.2552, 0.8781, 0.904], ["B", 0.7756, 0.8892, 0.8757], ["B", 0.6195, 0.4365, 0.8274], ["O", 0.8305, 0.538, 0.5427], ["B", 0.9289, 0.9504, 0.5218], ["B", 0.3468, 0.5922, 0.7489], ["B", 0.0216, 0.6864, 0.9229], ["O", 0.297, 0.6275, 0.715], ["O", 0.7117, 0.0324, 0.9647], ["B", 0.8848, 0.4576, 0.4384], ["O", 0.0854, 0.7868, 0.4754], ["O", 0.2466, 0.5521, 0.9631], ["O", 0.1847, 0.1404, 0.4079], ["B", 0.8639, 0.6674, 0.8137], ["O", 0.6595, 0.5234, 0.5032], ["O", 0.937, 0.6248, 0.8396], ["O", 0.8765, 0.876, 0.9897], ["O", 0.5646, 0.9952, 0.9181], ["Al", 0.4737, 0.0513, 0.852], ["B", 0.7122, 0.4476, 0.4779], ["O", 0.7801, 0.9615, 0.9068], ["B", 0.1922, 0.3936, 0.5284], ["O", 0.3474, 0.5149, 0.8447], ["B", 0.9454, 0.2027, 0.7233], ["B", 0.1421, 0.6742, 0.4743], ["O", 0.8122, 0.0024, 0.6611], ["O", 0.0071, 0.5195, 0.5787]]}, "structure_after_r2scan": {"lattice_angstrom": [[10.88, 0.0, 0.0], [0.0, 10.88, 0.0], [0.0, 0.0, 36.192]], "sites_fractional": [["Si", 0.9518, 0.9502, 0.3757], ["Si", 0.2557, 0.2461, 0.3817], ["Si", 0.0131, 0.5219, 0.3691], ["Si", 0.2169, 0.7212, 0.3743], ["Si", 0.5185, 0.016, 0.3737], ["Si", 0.7254, 0.2194, 0.3802], ["Si", 0.5427, 0.542, 0.3781], ["Si", 0.748, 0.7477, 0.3668], ["Si", 0.1295, 0.368, 0.3412], ["Si", 0.3732, 0.1273, 0.3399], ["Si", 0.1149, 0.8697, 0.3389], ["Si", 0.3785, 0.6249, 0.3411], ["Si", 0.6313, 0.3781, 0.3431], ["Si", 0.8686, 0.1167, 0.3414], ["Si", 0.6202, 0.8782, 0.3348], ["Si", 0.8771, 0.6258, 0.3314], ["Si", 0.9989, 0.2455, 0.3031], ["Si", 0.2469, 0.9994, 0.3023], ["Si", 0.0017, 0.7526, 0.2974], ["Si", 0.2529, 0.4968, 0.3024], ["Si", 0.5014, 0.2545, 0.3026], ["Si", 0.7494, 0.0018, 0.2995], ["Si", 0.4944, 0.7487, 0.3002], ["Si", 0.7478, 0.4938, 0.2999], ["Si", 0.125, 0.125, 0.263], ["Si", 0.375, 0.375, 0.263], ["Si", 0.125, 0.625, 0.263], ["Si", 0.375, 0.875, 0.263], ["Si", 0.625, 0.125, 0.263], ["Si", 0.875, 0.375, 0.263], ["Si", 0.625, 0.625, 0.263], ["Si", 0.875, 0.875, 0.263], ["Si", 0.0, 0.0, 0.2255], ["Si", 0.25, 0.25, 0.2255], ["Si", 0.0, 0.5, 0.2255], ["Si", 0.25, 0.75, 0.2255], ["Si", 0.5, 0.0, 0.2255], ["Si", 0.75, 0.25, 0.2255], ["Si", 0.5, 0.5, 0.2255], ["Si", 0.75, 0.75, 0.2255], ["Si", 0.125, 0.375, 0.1879], ["Si", 0.375, 0.125, 0.1879], ["Si", 0.125, 0.875, 0.1879], ["Si", 0.375, 0.625, 0.1879], ["Si", 0.625, 0.375, 0.1879], ["Si", 0.875, 0.125, 0.1879], ["Si", 0.625, 0.875, 0.1879], ["Si", 0.875, 0.625, 0.1879], ["Si", 0.0, 0.25, 0.1503], ["Si", 0.25, 0.0, 0.1503], ["Si", 0.0, 0.75, 0.1503], ["Si", 0.25, 0.5, 0.1503], ["Si", 0.5, 0.25, 0.1503], ["Si", 0.75, 0.0, 0.1503], ["Si", 0.5, 0.75, 0.1503], ["Si", 0.75, 0.5, 0.1503], ["Si", 0.125, 0.125, 0.1127], ["Si", 0.375, 0.375, 0.1127], ["Si", 0.125, 0.625, 0.1127], ["Si", 0.375, 0.875, 0.1127], ["Si", 0.625, 0.125, 0.1127], ["Si", 0.875, 0.375, 0.1127], ["Si", 0.625, 0.625, 0.1127], ["Si", 0.875, 0.875, 0.1127], ["Si", 0.0051, 0.9992, 0.0721], ["Si", 0.2496, 0.2473, 0.0747], ["Si", 0.9972, 0.5007, 0.0732], ["Si", 0.2441, 0.7529, 0.0748], ["Si", 0.5036, 0.0017, 0.0769], ["Si", 0.7503, 0.2516, 0.073], ["Si", 0.502, 0.496, 0.077], ["Si", 0.754, 0.7487, 0.0766], ["Si", 0.1265, 0.375, 0.0362], ["Si", 0.3811, 0.1209, 0.0387], ["Si", 0.1335, 0.8751, 0.0308], ["Si", 0.3731, 0.621, 0.0428], ["Si", 0.6223, 0.3809, 0.0356], ["Si", 0.8757, 0.1254, 0.0344], ["Si", 0.6333, 0.8792, 0.0414], ["Si", 0.8679, 0.6279, 0.0352], ["Si", 0.9976, 0.2581, 0.9977], ["Si", 0.3125, 0.9625, 0.9982], ["Si", 0.9725, 0.7721, 0.9982], ["Si", 0.2768, 0.4839, 0.0026], ["Si", 0.4754, 0.2713, 0.0009], ["Si", 0.7667, 0.976, 0.9993], ["Si", 0.5038, 0.7478, 0.0106], ["Si", 0.7016, 0.5461, 0.9995], ["B", 0.9027, 0.5999, 0.5703], ["O", 0.927, 0.454, 0.866], ["O", 0.9126, 0.472, 0.3989], ["B", 0.3544, 0.3751, 0.6511], ["B", 0.7034, 0.5746, 0.5358], ["B", 0.2873, 0.2368, 0.8881], ["O", 0.1504, 0.6855, 0.5615], ["B", 0.8783, 0.2177, 0.8339], ["O", 0.2086, 0.4729, 0.5633], ["O", 0.8794, 0.7171, 0.5826], ["O", 0.8157, 0.0459, 0.5362], ["B", 0.1817, 0.7045, 0.6342], ["O", 0.3125, 0.4731, 0.9081], ["Al", 0.3716, 0.4695, 0.573], ["O", 0.489, 0.4881, 0.4175], ["O", 0.7605, 0.5043, 0.4445], ["O", 0.3783, 0.146, 0.8909], ["O", 0.433, 0.3896, 0.5357], ["B", 0.0018, 0.6338, 0.7525], ["B", 0.9542, 0.0048, 0.7503], ["O", 0.9583, 0.4389, 0.4617], ["O", 0.7077, 0.3323, 0.4815], ["O", 0.8222, 0.1802, 0.6951], ["Al", 0.9883, 0.9994, 0.8311], ["B", 0.914, 0.5761, 0.8712], ["O", 0.3326, 0.3479, 0.6843], ["O", 0.8544, 0.3514, 0.9209], ["Al", 0.2854, 0.3593, 0.7317], ["O", 0.1053, 0.7192, 0.8992], ["O", 0.4612, 0.9437, 0.4091], ["B", 0.5584, 0.8275, 0.8478], ["B", 0.0137, 0.4019, 0.74], ["O", 0.3154, 0.0362, 0.9591], ["B", 0.1645, 0.6883, 0.7032], ["O", 0.9124, 0.6302, 0.905], ["O", 0.1282, 0.3729, 0.7319], ["O", 0.7975, 0.8943, 0.6073], ["O", 0.3024, 0.3268, 0.862], ["B", 0.4187, 0.3947, 0.4321], ["O", 0.3123, 0.6902, 0.9171], ["O", 0.6295, 0.6415, 0.5581], ["O", 0.7713, 0.2553, 0.4222], ["B", 0.2898, 0.7815, 0.4485], ["B", 0.366, 0.1805, 0.7883], ["O", 0.7724, 0.1293, 0.4763], ["O", 0.5262, 0.0081, 0.468], ["O", 0.0082, 0.6455, 0.4751], ["O", 0.4094, 0.8463, 0.9897], ["B", 0.6325, 0.6257, 0.8208], ["B", 0.22, 0.7786, 0.5749], ["B", 0.6574, 0.2431, 0.8315], ["O", 0.1906, 0.2363, 0.9116], ["O", 0.6467, 0.6513, 0.387], ["O", 0.615, 0.0877, 0.5218], ["B", 0.6736, 0.0028, 0.9245], ["B", 0.1199, 0.1522, 0.9312], ["O", 0.9161, 0.3271, 0.7326], ["O", 0.0099, 0.0033, 0.4142], ["B", 0.8053, 0.985, 0.6312], ["O", 0.1423, 0.7329, 0.6697], ["O", 0.9398, 0.1367, 0.8131], ["O", 0.341, 0.3276, 0.4099], ["O", 0.0209, 0.0425, 0.5133], ["O", 0.9568, 0.9066, 0.5609], ["O", 0.9089, 0.0474, 0.6461], ["B", 0.9395, 0.8421, 0.7654], ["B", 0.8981, 0.3516, 0.8865], ["O", 0.063, 0.1894, 0.9628], ["B", 0.0123, 0.5233, 0.4839], ["O", 0.5119, 0.2128, 0.9613], ["O", 0.3729, 0.3766, 0.9906], ["O", 0.3964, 0.1232, 0.8165], ["O", 0.9794, 0.5156, 0.7567], ["B", 0.3166, 0.4497, 0.8707], ["O", 0.2656, 0.7873, 0.4118], ["O", 0.8652, 0.9121, 0.8451], ["B", 0.8343, 0.4053, 0.9542], ["O", 0.3328, 0.6864, 0.7752], ["O", 0.3895, 0.8404, 0.463], ["B", 0.4584, 0.9309, 0.4464], ["B", 0.7485, 0.2385, 0.4593], ["O", 0.9017, 0.3659, 0.9836], ["B", 0.1242, 0.5782, 0.5836], ["O", 0.099, 0.0383, 0.9172], ["B", 0.1121, 0.0648, 0.4265], ["O", 0.6745, 0.8309, 0.8614], ["O", 0.4198, 0.994, 0.5258], ["O", 0.6161, 0.1194, 0.3884], ["O", 0.1233, 0.9846, 0.8538], ["Al", 0.4093, 0.6144, 0.811], ["O", 0.4207, 0.6193, 0.5753], ["O", 0.0124, 0.713, 0.9583], ["O", 0.4365, 0.3696, 0.4689], ["O", 0.0696, 0.7021, 0.7299], ["O", 0.746, 0.4918, 0.9589], ["O", 0.8839, 0.9049, 0.7373], ["O", 0.9747, 0.1167, 0.7388], ["O", 0.0105, 0.9362, 0.7816], ["B", 0.2901, 0.5728, 0.9297], ["B", 0.7351, 0.0914, 0.5107], ["O", 0.3333, 0.2309, 0.7583], ["O", 0.569, 0.3335, 0.8248], ["O", 0.9168, 0.2413, 0.8693], ["O", 0.3817, 0.3969, 0.6182], ["B", 0.8792, 0.8393, 0.5828], ["O", 0.4745, 0.9145, 0.8464], ["O", 0.0613, 0.4854, 0.5162], ["O", 0.2136, 0.718, 0.4717], ["B", 0.0758, 0.9758, 0.4861], ["O", 0.7739, 0.2748, 0.8209], ["B", 0.1541, 0.9711, 0.8896], ["O", 0.1143, 0.6175, 0.3872], ["B", 0.3969, 0.883, 0.542], ["O", 0.1713, 0.5878, 0.6214], ["B", 0.8149, 0.0975, 0.6674], ["O", 0.7314, 0.6802, 0.8008], ["O", 0.6264, 0.1354, 0.8461], ["O", 0.5974, 0.6514, 0.9879], ["O", 0.5325, 0.7108, 0.8316], ["O", 0.5519, 0.5364, 0.7972], ["O", 0.2216, 0.7993, 0.6128], ["O", 0.3497, 0.4845, 0.7532], ["O", 0.8475, 0.8446, 0.3879], ["O", 0.1508, 0.0381, 0.4615], ["O", 0.255, 0.4202, 0.4992], ["O", 0.6666, 0.5274, 0.8463], ["Al", 0.4395, 0.0998, 0.9364], ["B", 0.5112, 0.6866, 0.5597], ["B", 0.379, 0.3914, 0.5021], ["B", 0.2216, 0.7668, 0.906], ["O", 0.4947, 0.8042, 0.5468], ["B", 0.5195, 0.0285, 0.5055], ["O", 0.9304, 0.7196, 0.777], ["O", 0.2795, 0.8589, 0.5523], ["O", 0.2432, 0.8865, 0.8993], ["B", 0.7697, 0.9099, 0.8691], ["B", 0.598, 0.4525, 0.8239], ["O", 0.821, 0.5448, 0.5466], ["B", 0.9317, 0.9991, 0.5365], ["B", 0.3179, 0.6037, 0.7476], ["B", 0.0093, 0.69, 0.9217], ["O", 0.2713, 0.6362, 0.7132], ["O", 0.6915, 0.0149, 0.9617], ["B", 0.8764, 0.4719, 0.4345], ["O", 0.0462, 0.8544, 0.4832], ["O", 0.2419, 0.5569, 0.9642], ["O", 0.1714, 0.1492, 0.4051], ["B", 0.8485, 0.6767, 0.81], ["O", 0.6623, 0.5339, 0.5024], ["O", 0.9141, 0.6457, 0.8388], ["O", 0.8713, 0.8768, 0.9865], ["O", 0.5574, 0.0247, 0.9104], ["Al", 0.4863, 0.0692, 0.8586], ["B", 0.7095, 0.4569, 0.4763], ["O", 0.7705, 0.9729, 0.9019], ["B", 0.1761, 0.4576, 0.526], ["O", 0.3345, 0.5342, 0.8443], ["B", 0.9057, 0.2092, 0.7214], ["B", 0.0909, 0.7395, 0.4771], ["O", 0.7116, 0.0413, 0.6525], ["O", 0.001, 0.5375, 0.583]]}, "definitions": "The barrier for holes is the channel's valence edge less the insulator's, and that for electrons is the insulator's conduction edge less the channel's. By our own rule, the glass's valence edge passes over one filled level for every 20 anions, which in oxides usually puts it 0.2 to 0.7 eV under the highest, and with nitrogen can put it further. Its conduction edge passes over up to as many empty levels that are spread over fewer than ten atoms.", "run_times": ["r²SCAN and HSE06 on the channel's crystal in our DFT code (8 atoms): 26 s on 16 vCPUs (Intel Xeon).", "melt, quench and vibrations of the glass with PET-MAD, 6 runs (130 atoms): 1,109 to 1,446 s each on 4 vCPUs (Intel Xeon).", "r²SCAN relaxation of the glass in our DFT code, 6 runs (130 atoms): 233 to 2,054 s each on 16 vCPUs (AMD EPYC, Intel Xeon).", "levels of the glass in our DFT code, once with HSE06 and twice with dielectric-dependent PBE0, 6 runs (130 atoms): 219 to 491 s each on 16 vCPUs (AMD EPYC, Intel Xeon).", "melt and quench of the insulator on the channel with PET-MAD, 10 runs (249 atoms): 876 to 1,193 s each on 16 vCPUs (AMD EPYC, Intel Xeon).", "r²SCAN relaxation of the stack in our DFT code, 10 runs (249 atoms): 139 to 665 s each on 16 vCPUs (AMD EPYC, Intel Xeon)."]}